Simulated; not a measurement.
{"reaction": "[Pt(C₃H₄N₂)(H₂O)₃]²⁺ + C₃H₄N₂ ⇌ [Pt(C₃H₄N₂)₂(H₂O)₂]²⁺ + H₂O", "what": "Binding of C₃H₄N₂, to give Pt(II) with 2 × imidazole, at a net charge of +2", "ligand": {"name": "imidazole", "as_a_neutral_molecule": "C₃H₄N₂", "SMILES_without_its_movable_protons,_and_with_its_donors_numbered": "c1c[n-:1]c[n:2]1"}, "about": "An equilibrium in water at 25 °C and infinite dilution, of the sort that decides what wet etches, cleans and polishes dissolve and keep in solution. A complex here has one central atom, and is given in its lowest form found, with whatever number of bound waters that has. Ions and ligands are crossed to fill series, so many of these species would really precipitate, polymerise or react further, or form too slowly to be seen, and none of that is considered.", "series": ["Binding of C₃H₄N₂, to give M(II) with 2 × imidazole, at a net charge of +2", "Binding of L, with a charge of 0, to give Pt(II) with 2 × L, at a net charge of +2", "Binding of C₃H₄N₂, to give Pt(II) with n × imidazole, at a net charge of +2"], "method": {"solvent": "There are two models of the water, both inside a continuum. The fuller one gives each solute 12 explicit outer waters, beyond any that are bound to its centre. The other has no outer waters. The continuum has no hydrogen bonds, and hydrates small or highly charged ions too weakly, so without outer waters a reaction that neutralises charge is often too favourable by many powers of ten.", "structures": "The learned potential OrbMol-v2, with a cheap continuum and corrections from DFT, searched the number of bound waters, the donors, the protons' places, the shape and the conformation. The lowest forms were then relaxed in B3LYP-D4 by PySCF, in C-PCM water with SMD's radii, with def2-SVP on H to F, def2-TZVP on heavier atoms (less the main groups' f functions), and diffuse functions on N, chalcogens and halogens. They were ranked by their free energy in ωB97M-V, the main method, less 8 kJ/mol for each bound water, which is our estimate of its gain from outer waters. The lowest was given outer waters, as were any close second and any likely form with one or two more bound waters, which may last only among outer ones. The lowest of those was then taken, by that method and the potential's vibrations, or by DFT's own where those were in doubt. It's used in every method. The model with no outer waters uses the form from which that cluster was begun, which needn't be its own lowest. Except under its clusters, a species is described below as it is with no outer waters.", "outer_waters": "The learned potential searched about 250 arrangements of the outer waters on that form, and B3LYP-D4 relaxed the whole of the likeliest cluster in which the solute keeps its protons and ligands. Its vibrations are from one-sided differences of DFT's forces, less the potential's estimate of their anharmonic error. A solute X has the chemical potential of X(H₂O)₁₂, less that of (H₂O)₁₂ at a twelfth of the liquid's concentration. One minimum so stands for the liquid's many arrangements. Bound waters may come off as it relaxes, which leaves more than 12 outer ones, and those further ones are subtracted at water's own chemical potential. The solute's conformation isn't searched again among the waters, so it may keep an inner hydrogen bond that they would really open. A free ligand, or an ion with only water's ligands, usually has the mean of two or three independent searches. Any CCSD(T) value with outer waters is ωB97M-V's, plus what CCSD(T) changes in the reaction without them, in which each proton is for this counted as H₃O⁺ less H₂O. There is none if a species has another form among the waters.", "free_energies": "All methods share the terms for nuclear motion: a rigid rotor with B3LYP-D4's unscaled harmonic vibrations, from differences of its forces, with Grimme's free-rotor entropy for modes under about 100 cm⁻¹. Small imaginary wavenumbers, which waters' nearly free turns often give, count as real. The terms include the spin's multiplicity and the symmetry number, which for a complex and its clusters is that of its donors on the nearest ideal polyhedron, halved if it's chiral and its ligand isn't. A linear complex has the whole molecule's, if that is larger. Other forms, conformers and orbital degeneracy aren't counted. Solutes are at 1 mol/L, and water is the pure liquid.", "energies": "Final energies are single points by PySCF, in the def2-TZVPD basis with density fitting, in SMD's continuum of water at 25 °C, with SMD18's radii for Br and I and at least 2 Å for each metal. Elements past Kr have def2's scalar-relativistic core potentials, and there is no other relativity, no spin–orbit coupling and no counterpoise correction. The second continuum is C-PCM, with 1.2 times the van der Waals radii (1.32 Å for H, and at least 2.4 Å for metals) and no surface tensions. The values in a vacuum are on the same structures. There most ions with two or more negative charges don't bind their last electrons, which only the basis holds in. CCSD(T) is a composite estimate of its basis limit in a vacuum, with ωB97M-V's solvation energy added: Hartree–Fock in quadruple zeta, MP2's correlation extrapolated from triple and quadruple zeta (both by PySCF), and Psi4's DLPNO-CCSD(T) less its local MP2 in triple zeta, with its normal cut-offs, but for a tight one on pairs and looser ones on triples. The bases are jun-cc-pV(n+d)Z for H, B to F and Al to Cl, cc-pwCVnZ for the d block, and aug-cc-pwCVnZ less its highest diffuse shell for the heavier p block, with core potentials from Cu on. The d block's outer cores and the heavier p block's d shells are correlated, and other cores are frozen. On 14 small reactions of ours, the local approximation was 0.014 eV (0.6% of their mean size) from canonical CCSD(T) on average, and at most 0.04 eV (3%), and bound every complex a little too weakly.", "water": "With outer waters, a water molecule's chemical potential is the step from (H₂O)₁₂ to (H₂O)₁₃, by the means of about 16 searches of each. Without them, it's that of one molecule in the continuum, at 55.34 mol/L.", "properties": "Charges, spins and Wiberg's bond orders are of ωB97M-V's orbitals in SMD, in intrinsic atomic orbitals that are built on the free atoms' Hartree–Fock orbitals. The frontier levels are that calculation's too, where the lowest empty one is often a diffuse state, and the dipole is about the centre of mass.", "tests": "Of 464 species that were searched again with twice the starts, 13 came out over 14 kJ/mol lower with outer waters, which is 2.5 powers of ten in a constant, and 13 as much higher. The largest fall was 25 kJ/mol. Of 925 searches of outer waters on ions that had several, 1 ended over 25 kJ/mol above their middle one, or the lower of two. Such a stray is left out, but wouldn't be noticed in a complex with a ligand, which nearly always has only one. In 189 reactions with no outer waters, ωB97M-V/def2-QZVPPD was 2.9 kJ/mol from the main method on average (4.2% of their free energies' mean size). In 189 reactions with no outer waters, ωB97M-V by Psi4 was 0.9 kJ/mol from the main method on average (1.3% of their free energies' mean size).", "runs": "The runs below include those on rival forms, whose warnings needn't apply to the forms that are used."}, "results": [{"model": "with 12 outer waters", "equation": "[Pt(C₃H₄N₂)(H₂O)₃]²⁺ + C₃H₄N₂ ⇌ [Pt(C₃H₄N₂)₂(H₂O)₂]²⁺ + H₂O", "known_error": "Against 553 binding constants that were measured, or follow from measured constants, ωB97M-V's values with 12 outer waters were 2.5 powers of ten off on average (50% of their mean size), with a mean error of +1.8. The other methods' average misses were: PBE0-D3(BJ) 3.3, r²SCAN-D4 2.9, CCSD(T) 2.5 (on 131). Between like-charged cases that differ only in the ion or the ligand, the 2741 changes were off by 67% of their measured mean size, and 92% of the 1754 of a power of ten or more had the right sign. Within one oxidation state, the 2708 changes were off by 67% of their measured mean size, and 92% of the 1736 of a power of ten or more had the right sign. The check of ωB97M-V, whose marks were 2 powers of ten, 50% and 85%, was missed. For the 270 with a ligand that we class, like this one, as binding by one donor, the mean error was +0.3, with a standard deviation of 1.9. For the 78 with this case's charges, the mean error was +2.4, with a standard deviation of 1.8. For the 24 with this ligand, the mean error was +1.0, with a standard deviation of 1.2. Too few have this ion to give an error for those.", "scatter": "Independent searches of one solute's outer waters scatter by about 6 kJ/mol, which here is a standard deviation of about 1.5 in the value.", "log₁₀ K of binding": {"ωB97M-V": 13.9, "PBE0-D3(BJ)": 15.0, "r²SCAN-D4": 13.6, "CCSD(T)": 15.1}, "agreement": "The 4 methods agree in sign, and span 1.5, or 11% of ωB97M-V's value. They share the structures and the model of the water, whose errors aren't in that spread."}, {"model": "with no outer waters", "equation": "[Pt(C₃H₄N₂)(H₂O)₃]²⁺ + C₃H₄N₂ ⇌ [Pt(C₃H₄N₂)₂(H₂O)₂]²⁺ + H₂O", "known_error": "Against 553 binding constants that were measured, or follow from measured constants, ωB97M-V's values with no outer waters were 9.3 powers of ten off on average (185% of their mean size), with a mean error of +9.3. The other methods' average misses were: PBE0-D3(BJ) 10.0, r²SCAN-D4 10.1, LC-ωPBE-D3(BJ) 10.4, CCSD(T) 9.1 (on 188). Between like-charged cases that differ only in the ion or the ligand, the 2741 changes were off by 121% of their measured mean size, and 93% of the 1754 of a power of ten or more had the right sign. Within one oxidation state, the 2708 changes were off by 120% of their measured mean size, and 93% of the 1736 of a power of ten or more had the right sign. The check of ωB97M-V, whose marks were 2 powers of ten, 50% and 85%, was missed. For the 270 with a ligand that we class, like this one, as binding by one donor, the mean error was +6.9, with a standard deviation of 5.1. For the 78 with this case's charges, the mean error was +4.3, with a standard deviation of 3.5. For the 24 with this ligand, the mean error was +1.2, with a standard deviation of 1.1. Too few have this ion to give an error for those.", "log₁₀ K of binding": {"ωB97M-V": 15.0, "PBE0-D3(BJ)": 16.4, "r²SCAN-D4": 16.1, "LC-ωPBE-D3(BJ)": 16.7, "CCSD(T)": 16.1}, "agreement": "The 5 methods agree in sign, and span 1.7, or 11% of ωB97M-V's value. They share the structures and the model of the water, whose errors aren't in that spread.", "in_another_continuum": {"ωB97M-V in C-PCM": 17.9}}], "free_energy's_parts_kJ_per_mol": {"ωB97M-V energy in a vacuum": -219.3, "ωB97M-V SMD solvation": 116.3, "B3LYP-D4 nuclear motion, with spin and symmetry": 17.6, "total with no outer waters": -85.4, "ωB97M-V change to the model with outer waters": 5.9, "total with 12 outer waters": -79.5}, "species": [{"species": "[Pt(C₃H₄N₂)(H₂O)₃]²⁺", "spin": "singlet", "spins_tried": ["singlet"], "coordination_number": 4, "shape": "square planar", "opposite_each_other": ["H₂O and H₂O", "H₂O and ring N of C₃H₄N₂"], "bonds_to_the_centre": [{"donor": "ring N of C₃H₄N₂", "B3LYP-D4_lengths_Å": [1.989], "ωB97M-V_bond_orders": [0.53]}, {"donor": "H₂O", "B3LYP-D4_lengths_Å": [2.045, 2.045, 2.084], "ωB97M-V_bond_orders": [0.37, 0.37, 0.3]}], "ωB97M-V_charges_e": {"Pt": 0.92, "C₃H₄N₂": 0.36, "H₂O, on average": 0.24}, "the_ligands'_movable_protons_are_on": {"ring N": 1}, "most_positive_proton": {"on": "O", "ωB97M-V_charge_e": 0.458, "B3LYP-D4_bond_length_Å": 0.976}, "ωB97M-V_levels_eV": {"highest filled": -9.559, "lowest empty": 0.291}, "ωB97M-V_dipole_D": 2.65, "ωB97M-V_SMD_solvation_energy_kJ_per_mol": -854.8, "CCSD_T1_diagnostic": 0.014, "B3LYP-D4_zero_point_energy_kJ_per_mol": 398.6, "symmetry_number": 2, "searched": {"relaxations by the learned potential": 352, "constitutions ranked by DFT": 6, "forms that DFT began to relax": 5}, "its_clusters_with_outer_waters": [{"hydrogen_bonds_given_to_the_outer_waters": 7, "hydrogen_bonds_taken_from_them": 1, "ωB97M-V_charge_on_them_e": 0.6, "B3LYP-D4_bonds_to_the_centre_Å": {"ring N of C₃H₄N₂": [1.993], "H₂O": [2.041, 2.05, 2.081]}, "ωB97M-V_chemical_potential_less_that_with_no_outer_waters_kJ_per_mol": -42.1}]}, {"species": "C₃H₄N₂", "spin": "singlet", "the_ligands'_movable_protons_are_on": {"ring N": 1}, "most_positive_proton": {"on": "N", "ωB97M-V_charge_e": 0.364, "B3LYP-D4_bond_length_Å": 1.018}, "ωB97M-V_most_negative_donor's_charge_e": -0.49, "ωB97M-V_levels_eV": {"highest filled": -8.855, "lowest empty": 1.302}, "ωB97M-V_dipole_D": 5.42, "ωB97M-V_SMD_solvation_energy_kJ_per_mol": -39.2, "CCSD_T1_diagnostic": 0.0121, "B3LYP-D4_zero_point_energy_kJ_per_mol": 186.9, "symmetry_number": 1, "searched": {"relaxations by the learned potential": 132, "constitutions ranked by DFT": 1, "forms that DFT began to relax": 1}, "its_clusters_with_outer_waters": [{"hydrogen_bonds_given_to_the_outer_waters": 1, "hydrogen_bonds_taken_from_them": 1, "ωB97M-V_charge_on_them_e": -0.06, "ωB97M-V_chemical_potential_less_that_with_no_outer_waters_kJ_per_mol": 12.3}, {"hydrogen_bonds_given_to_the_outer_waters": 1, "hydrogen_bonds_taken_from_them": 2, "ωB97M-V_charge_on_them_e": -0.07, "ωB97M-V_chemical_potential_less_that_with_no_outer_waters_kJ_per_mol": 14.3}, {"hydrogen_bonds_given_to_the_outer_waters": 1, "hydrogen_bonds_taken_from_them": 2, "ωB97M-V_charge_on_them_e": -0.08, "ωB97M-V_chemical_potential_less_that_with_no_outer_waters_kJ_per_mol": 11.4}]}, {"species": "[Pt(C₃H₄N₂)₂(H₂O)₂]²⁺", "spin": "singlet", "spins_tried": ["singlet"], "coordination_number": 4, "shape": "square planar", "opposite_each_other": ["H₂O and ring N of C₃H₄N₂", "H₂O and ring N of C₃H₄N₂"], "bonds_to_the_centre": [{"donor": "ring N of C₃H₄N₂", "B3LYP-D4_lengths_Å": [1.988, 1.989], "ωB97M-V_bond_orders": [0.52, 0.52]}, {"donor": "H₂O", "B3LYP-D4_lengths_Å": [2.09, 2.092], "ωB97M-V_bond_orders": [0.29, 0.29]}], "ωB97M-V_charges_e": {"Pt": 0.86, "C₃H₄N₂, on average": 0.36, "H₂O, on average": 0.21}, "the_ligands'_movable_protons_are_on": {"ring N": 2}, "most_positive_proton": {"on": "O", "ωB97M-V_charge_e": 0.453, "B3LYP-D4_bond_length_Å": 0.974}, "ωB97M-V_levels_eV": {"highest filled": -9.445, "lowest empty": 0.453}, "ωB97M-V_dipole_D": 1.84, "ωB97M-V_SMD_solvation_energy_kJ_per_mol": -746.8, "CCSD_T1_diagnostic": 0.0141, "B3LYP-D4_zero_point_energy_kJ_per_mol": 523.8, "symmetry_number": 2, "searched": {"relaxations by the learned potential": 220, "constitutions ranked by DFT": 5, "forms that DFT began to relax": 8}, "B3LYP-D4_harmonic_wavenumbers_cm⁻¹": "27 43 57 73 91 101 113 129 182 239 244 270 270 300 308 432 439 605 620 622 637 657 660 683 689 753 757 780 790 854 855 890 892 928 928 976 980 1081 1082 1099 1101 1141 1145 1220 1221 1286 1287 1376 1378 1464 1466 1549 1550 1586 1589 1590 1600 3283 3284 3296 3296 3300 3301 3589 3591 3704 3706 3772 3773", "B3LYP-D4_atoms_Å": "Pt 0.000 0.000 0.000; C 0.908 -0.484 4.033; C 0.341 0.201 2.990; N 0.584 -0.514 1.829; C 1.280 -1.604 2.156; N 1.487 -1.605 3.483; H 0.949 -0.272 5.097; H -0.209 1.137 2.985; H 1.631 -2.371 1.472; C 4.082 -0.012 -0.830; C 2.998 0.374 -0.087; N 1.868 -0.192 -0.655; C 2.256 -0.907 -1.713; N 3.589 -0.811 -1.837; H 5.140 0.211 -0.731; H 2.944 1.006 0.794; H 1.609 -1.479 -2.373; O -1.982 0.218 0.624; O -0.632 0.505 -1.929; H -2.131 1.043 1.120; H -1.583 0.711 -1.971; H 1.992 -2.329 3.992; H 4.140 -1.263 -2.566; H -0.174 1.284 -2.292; H -2.292 -0.501 1.204", "its_clusters_with_outer_waters": [{"hydrogen_bonds_given_to_the_outer_waters": 6, "hydrogen_bonds_taken_from_them": 1, "ωB97M-V_charge_on_them_e": 0.48, "B3LYP-D4_bonds_to_the_centre_Å": {"ring N of C₃H₄N₂": [1.995, 1.997], "H₂O": [2.074, 2.075]}, "ωB97M-V_chemical_potential_less_that_with_no_outer_waters_kJ_per_mol": -32.6}], "the_first_cluster's_B3LYP-D4_atoms_Å": "Pt 0.000 0.000 0.000; C 0.224 -0.212 4.163; C -0.002 0.471 2.995; N 0.219 -0.401 1.944; C 0.566 -1.580 2.464; N 0.577 -1.492 3.803; H 0.165 0.102 5.201; H -0.299 1.502 2.833; H 0.806 -2.478 1.901; C 4.047 -0.999 -0.224; C 2.991 -0.349 0.361; N 1.853 -0.640 -0.371; C 2.213 -1.449 -1.370; N 3.533 -1.680 -1.304; H 5.102 -1.031 0.032; H 2.963 0.297 1.234; H 1.550 -1.862 -2.125; O -1.913 0.678 0.431; O -0.242 0.360 -2.029; H -2.456 0.908 -0.383; H -0.992 -0.207 -2.359; H 0.815 -2.267 4.453; H 4.070 -2.276 -1.964; H -0.523 1.311 -2.206; H -2.430 -0.030 0.928; O -5.314 1.933 0.085; H -4.652 1.750 -0.622; H -6.087 2.290 -0.377; O -2.116 -2.734 -0.444; H -1.175 -2.534 -0.297; H -2.567 -2.280 0.305; O 1.215 -3.541 5.626; H 2.110 -3.901 5.518; H 0.633 -4.316 5.573; O -1.978 3.187 1.640; H -1.996 2.266 1.296; H -2.880 3.518 1.508; O -1.128 2.798 -2.409; H -0.805 3.368 -1.663; H -0.917 3.266 -3.252; O -3.322 1.326 -1.711; H -3.181 0.477 -2.186; H -2.654 1.953 -2.080; O -5.773 -0.415 1.403; H -6.211 -0.206 2.242; H -5.663 0.456 0.941; O -3.237 -1.239 1.620; H -2.988 -1.403 2.542; H -4.201 -0.980 1.622; O -0.560 4.091 -4.772; H 0.206 3.710 -5.231; H -1.285 4.021 -5.413; O -0.282 4.220 -0.254; H -0.874 3.891 0.469; H 0.607 3.929 -0.001; O 5.037 -3.287 -3.065; H 4.651 -4.164 -3.225; H 5.137 -2.902 -3.950; O -2.402 -1.121 -2.620; H -2.377 -1.773 -1.870; H -2.510 -1.637 -3.433"}], "run_times": ["a search by a learned potential (OrbMol-v2, with a cheap continuum), with single points and forces by B3LYP-D4 in C-PCM water in PySCF, 2 runs (19 atoms): 253 to 387 s each on 8 vCPUs (AMD EPYC, Intel Xeon).", "relaxation of the likeliest forms by B3LYP-D4 in C-PCM water, in PySCF, 2 runs (19 to 28 atoms): 392 to 952 s each on 8 vCPUs (Intel Xeon).", "a search by a learned potential (OrbMol-v2, with a cheap continuum), with single points by B3LYP-D4 in C-PCM water in PySCF, 2 runs (3 to 9 atoms): 18 to 55 s each on 8 vCPUs (AMD EPYC).", "relaxation of the likeliest forms by B3LYP-D4 in C-PCM water, in PySCF, 2 runs (3 to 9 atoms): 17 to 33 s each on 4 vCPUs (AMD EPYC).", "vibrations by B3LYP-D4 in C-PCM water, in PySCF, 2 runs (3 to 9 atoms): 5 to 77 s each on 4 vCPUs (AMD EPYC).", "def2-TZVPD single points in PySCF, in four functionals in SMD water, and in ωB97M-V also in C-PCM and a vacuum, 8 runs (3 to 25 atoms): 11 to 1,411 s each on 4 vCPUs (AMD EPYC).", "vibrations by B3LYP-D4 in C-PCM water, in PySCF, 2 runs (19 to 25 atoms): 351 to 831 s each on 16 vCPUs (Intel Xeon).", "a search of outer waters by a learned potential (OrbMol-v2, with a cheap continuum), 5 runs (45 to 61 atoms): 639 to 967 s each on 32 vCPUs (AMD EPYC, Intel Xeon).", "relaxation with outer waters by B3LYP-D4 in C-PCM water, in PySCF, 5 runs (45 to 61 atoms): 362 to 1,405 s each on 16 vCPUs (AMD EPYC, Intel Xeon).", "vibrations with outer waters by B3LYP-D4 in C-PCM water, in PySCF, 8 runs (45 to 61 atoms): 1,220 to 3,255 s each on 32 vCPUs (AMD EPYC, Intel Xeon).", "def2-TZVPD single points in PySCF, in three functionals in SMD water, 4 runs (45 to 55 atoms): 519 to 1,361 s each on 16 vCPUs (AMD EPYC, Intel Xeon).", "a search by a learned potential (OrbMol-v2, with a cheap continuum), with single points and forces by B3LYP-D4 in C-PCM water in PySCF (28 atoms): 488 s on 16 vCPUs (AMD EPYC).", "def2-TZVPD single points in PySCF, in three functionals in SMD water (61 atoms): 1,209 s on 32 vCPUs (AMD EPYC)."]}